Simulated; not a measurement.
{"formula": "Y2RhIr4Ge3", "space_group": "P-4m2", "property": "orbital make-up of the electronic states", "method": {"name": "r²SCAN, with Löwdin's projections of the states", "program": "our DFT code", "known_error": "In our tests on 61 crystals, our DFT code and VASP agreed within 0.05 eV on a centre and 1 point on a share nine times in ten, but another choice of orbitals often changes a share by 10 to 60% of itself, and typically moves a centre by 0.1 eV, or by 0.3 for an early metal's d and 0.7 for a metal's p."}, "notes": ["Our DFT code projects the states on free atoms' orbitals, made orthogonal by Löwdin's method, and our own script averages over energy, so counts and shares are approximate.", "A shell's centre is the mean energy of the middle 80% of its filled states, over all its element's atoms, and its marks are the means around their 10% and 90% points. Its count includes its share of the bonds, so a formally empty shell has one too.", "Energies are from the Fermi level, and states are counted down to −12 eV, or −17 for Y 4d, Ge 4s and Ge 4p. A shell may have gaps between its marks, so its centre is a mean and needn't be a level. Weight in a distant band can pull a mark far out, and the centre too.", "Densities of states are of both spins, and are converged to about 5%, except beside narrow peaks and in dips. Those at the Fermi level are averaged over about 0.1 eV, so beside a steep edge they take in its tail.", "The rest of the states lies in shells that aren't named, such as most elements' outer s, or in no orbital, as between the atoms. Most metals' empty p shells aren't projected on, so their neighbours' counts and shares take in part of that weight.", "The d shell of Y is wide enough to take in part of the neighbours' states, so its weight in the filled states and at the Fermi level can be too high.", "These states are calculated without spin–orbit coupling, which would split Ir 5d."], "values": {"filled_shells": {"Y 4d": {"electrons_per_atom": 2.0, "centre_eV": -2.88, "lower_mark_eV": -7.7, "upper_mark_eV": -0.5}, "Rh 4d": {"electrons_per_atom": 8.2, "centre_eV": -3.05, "lower_mark_eV": -5.2, "upper_mark_eV": -0.7}, "Ir 5d": {"electrons_per_atom": 8.1, "centre_eV": -3.2, "lower_mark_eV": -5.4, "upper_mark_eV": -1.2}, "Ge 4s": {"electrons_per_atom": 1.4, "centre_eV": -9.81, "lower_mark_eV": -11.0, "upper_mark_eV": -4.0}, "Ge 4p": {"electrons_per_atom": 2.9, "centre_eV": -4.35, "lower_mark_eV": -6.3, "upper_mark_eV": -1.2}}, "states_at_the_fermi_level_per_eV_per_atom": 0.43, "mean_states_per_eV_per_atom_in_ranges_from_the_fermi_level": {"−1.5 to 0 eV": 0.7, "−0.3 to 0 eV": 0.35, "0 to 0.3 eV": 0.51, "0 to 1.5 eV": 0.5}, "shares_at_the_fermi_level_percent": {"Ir 5d": 30, "Rh 4d": 23, "Y 4d": 20, "Ge 4p": 14, "Ge 4s": 4, "the rest": 9}, "states_at_the_fermi_level_per_eV_per_atom_of_its_element": {"Y 4d": 0.42, "Rh 4d": 1.0, "Ir 5d": 0.33, "Ge 4s": 0.062, "Ge 4p": 0.2}}, "structure": {"cell": {"a": 4.135, "c": 10.355}, "sites": [["Y", "2g", 0, 0.5, 0.2564], ["Rh", "1a", 0, 0, 0], ["Ir", "1c", 0.5, 0.5, 0.5], ["Ir", "1d", 0, 0, 0.5], ["Ir", "2g", 0, 0.5, 0.8625], ["Ge", "1b", 0.5, 0.5, 0], ["Ge", "2g", 0, 0.5, 0.6316]], "relaxed_in": "r²SCAN", "starting_structure": "a calculated one from the Alexandria database"}, "ground_state": {"method": "r²SCAN", "program": "our DFT code", "energy_above_hull_meV_per_atom": 81, "magnetic_order": "none"}, "notes_on_the_results": {"notes": ["Within 1.5 eV of the Fermi level the density of states, per eV and atom and averaged over about 0.1 eV, is highest (1.17) at −1.20 eV. It stays above half of that from −2.83 to −0.43 eV, which reaches beyond those 1.5 eV. Within 1.5 eV of the Fermi level it is lowest (0.34) at −0.20 eV."]}, "run_times": {"this_property": ["Our DFT code, r²SCAN single point with density of states (10 atoms, 324 k-points, 1,792-point k-mesh for the density of states): 61 s on 16 vCPUs (Intel Xeon)."]}}